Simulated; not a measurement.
{"formula": "Hf3Co2Ru", "space_group": "P4/mmm", "property": "Bader charges", "method": {"name": "r²SCAN, with Bader's analysis of the density", "program": "our DFT code", "known_error": "In our tests on over 100 crystals, our DFT code's and VASP's mean charges of an element differed by 0.01 e in the median, and by about 0.3 e at most, in perchlorates, where our DFT code's match a calculation with all the electrons."}, "notes": ["Sites are numbered by element in the order of the structure's list, and are given only where an element's atoms differ by 0.05 e or more.", "A Bader charge is not an oxidation state: in a salt it's usually smaller, and in an alloy it also counts how the atoms share the space.", "Our own script averages the atoms' charges, and gives any maximum of the density on a bond between two like atoms of a non-metal or metalloid to those atoms.", "Electrons between the atoms, as in an electride, count as an atom's unless the density has a maximum there.", "The values leave out spin–orbit coupling.", "The remaining notes are on the crystal's structure and ground state.", "r²SCAN puts the magnetic metals Cr, Fe and Co too low in energy beside many of their compounds, so one that has been made can seem unstable, most of all where that element is among its competing phases.", "r²SCAN can give a metal moments that are too large, or that the real one lacks, and can choose the wrong order."], "values": {"mean_charges_e": {"Hf": 1.44, "Co": -1.33, "Ru": -1.67}, "charges_of_unlike_sites_e": {"Hf1": 1.38, "Hf2": 1.47}, "mean_basin_volumes_Å3": {"Hf": 13.7, "Co": 17.7, "Ru": 21.0}}, "structure": {"cell": {"a": 3.187, "c": 9.604}, "sites": [["Hf", "1a", 0, 0, 0], ["Hf", "2g", 0, 0, 0.3297], ["Co", "2h", 0.5, 0.5, 0.1661], ["Ru", "1d", 0.5, 0.5, 0.5]], "relaxed_in": "r²SCAN", "starting_structure": "a calculated one from the Alexandria database"}, "ground_state": {"method": "r²SCAN", "program": "our DFT code", "energy_above_hull_meV_per_atom": 11, "magnetic_order": "ferromagnetic"}, "run_times": {"this_property": ["Our DFT code, r²SCAN single point with Bader charges (6 atoms, 968 k-points, spin-polarised): 76 s on 4 vCPUs (AMD EPYC)."]}}